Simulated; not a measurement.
{"formula": "PbRuF7", "space_group": "P-1", "property": "band gap", "method": {"name": "HSE06, without phonons or spin–orbit coupling", "program": "dft", "known_error": "In our one test on a magnet of a 4d or 5d metal HSE06's gap was about 2 eV wider than the measured one, and in 44 magnetic insulators of 3d metals it missed by 0.7 eV on average."}, "notes": ["Whether the gap is direct is judged in the zone of the magnetic cell, which is twice as large as the crystal's primitive cell and folds its bands.", "Excitations within a partly filled d shell can absorb light far below this gap.", "Spin–orbit coupling, which is left out, may change this gap.", "The remaining notes are on the crystal's structure and ground state.", "The magnetic orders were compared without spin–orbit coupling, which is strong on Ru, and can change which is lowest.", "r²SCAN+rVV10 can choose the wrong magnetic order, or give one to a crystal that really has none."], "structure": {"cell": {"a": 4.646, "b": 7.303, "c": 7.463, "alpha": 106.45, "beta": 102.13, "gamma": 90.54}, "sites": [["Pb", "2i", 0.1702, 0.3517, 0.2925], ["Ru", "2i", 0.3509, 0.1848, 0.7831], ["F", "2i", 0.0519, 0.0573, 0.842], ["F", "2i", 0.1128, 0.1848, 0.5464], ["F", "2i", 0.2107, 0.4186, 0.8998], ["F", "2i", 0.2815, 0.5661, 0.5922], ["F", "2i", 0.3474, 0.685, 0.2735], ["F", "2i", 0.4153, 0.803, 0.9774], ["F", "2i", 0.484, 0.9501, 0.6707]], "relaxed_in": "r²SCAN+rVV10", "starting_structure": "a guess, made by putting other elements into another crystal's structure, and relaxing or resizing it with learned potentials"}, "values": {"band_gap_eV": 3.03, "gap_type": "indirect", "least_direct_gap_eV": 3.08, "band_gap_with_spin_orbit_eV": null}, "ground_state": {"method": "r²SCAN+rVV10", "program": "dft", "energy_above_hull_meV_per_atom": 0, "band_gap_eV": 1.92, "band_gap_with_spin_orbit_eV": 1.89, "magnetic_order": "antiferromagnetic"}, "notes_on_the_results": {"notes": ["HSE06 with spin–orbit coupling isn't set up here for magnets. The change that the coupling makes in r²SCAN+rVV10 would leave a gap of 3.00 eV, but what it does to this partly filled shell there needn't hold in HSE06."]}, "run_times": {"this_property": ["HSE06 single point with band energies (36 atoms, 18 k-points, bands at 6 k-points, spin-polarised): 53 s on 16 vCPUs (AMD EPYC)."]}}